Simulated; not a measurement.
{"molecule": "FeOBr2", "what": "How dibromooxoiron ionises, takes up an electron and breaks into ions, in the gas", "formula": "Br2FeO", "about": "Each species is calculated as one molecule in vacuum, in its lowest form found. Molecules are chosen to fill series, and some have never been made.", "series": ["The ions of MOBr2, in the gas", "The ions of Fe(O)X2, in the gas", "The ions of FeOBrₙ, in the gas", "Ions by the loss of O from MOBr2, in the gas", "Ions by the loss of O from Fe(O)X2, in the gas", "Ions by the loss of O from FeOBrₙ, in the gas", "Ions by the loss of Br from MOBr2, in the gas", "Ions by the loss of X from Fe(O)X2, in the gas"], "method": {"program": "PySCF 2.15.1, with density fitting. Our own code converges most of its orbitals, by direct minimisation, moves the atoms, and does some of its sums in a faster order.", "structures": "Relaxed in ωB97X-D3(BJ) and def2-TZVP (def2-SVP on C and H past 12 atoms), with core potentials beyond Kr, and with diffuse s and p functions for an anion. Differences of its forces gave the harmonic vibrations. Hirshfeld's charges and spins rest on spherical, spin-restricted Hartree–Fock atoms in their ground configurations, with fractional fillings.", "search": "A neutral's shapes, conformers and spins were searched with the learned potential OrbMol-v2, and then with DFT. Each ion was relaxed in its likely spins, first in def2-SVP, from the neutral's structure, from forms that the potential proposed and, with up to 8 atoms, from stretched and bent ones. It's the lowest form that any start reached, even if its bonds changed. Other isomers weren't searched for, and may lie lower.", "energies": "Differences of single points on those structures, with all electrons and scalar relativity (X2C), in x2c-TZVPPall with diffuse s, p and d functions (on H, x2c-TZVPall with a diffuse s). Each electronic state is the lowest found in ωB97X-D3(BJ), and the other methods start from it. Open shells are unrestricted, and so is a singlet where that was found to lower it. The main method is ωB97M-V, whose VV10 term is added after convergence, and B2GP-PLYP is a double hybrid. Each species has the spin that is lowest in ωB97M-V, unless all three other functionals put another lower. PBE0, and r²SCAN more so, tend to spread a hole or an extra electron too widely, which makes such ions too stable. An anion counts only if it holds its electron, in ωB97M-V and at its own structure, since the energy of one that doesn't depends on the basis.", "CCSD(T)": "On BHandHLYP's determinant of the same state, in x2c-QZVPPall with diffuse s to f functions (on H, x2c-TZVPPall with diffuse s and p). The empty orbitals are cut to the natural ones with fillings over about 10⁻⁴, and MP2 adds the rest. The valence is correlated, with the outer core of groups 1 to 12 and the filled d shell of groups 13 and 14. It isn't extrapolated to a complete basis.", "shared_terms": "Every method's value includes the same spin–orbit shift, from two-component X2C with Boettger's screening, in a split-valence basis, with 30% exact and 70% non-collinear Slater exchange, whose spin part is scaled where a transition metal's spin would otherwise change. In tests that scaling itself lowered a state by up to 0.14 eV (2% of an ionisation energy), and which states had it isn't recorded. The shift can also miss much of a degenerate level's lowering, which matters most in small radicals of heavy metals. Adiabatic values and thresholds are for 0 K, with the same unscaled zero-point energies. Vertical ones have none. An affinity is positive where the anion lies below the neutral.", "neutrals_whose_search_was_refined_in_PBE0-D3(BJ)_in_dft": ["FeBr2"]}, "checks_against_measurements": ["On 24 measured vertical ionisation energies of transition metals' compounds (d⁰ and d¹⁰ halides and oxides, metallocenes and two carbonyls), ωB97M-V is off by a mean of 0.22 eV (2.3%), which passes the limit of 5% that was set beforehand, as do its trends. It had no case like this one, so this counts as unchecked.", "On 23 measured adiabatic ionisation energies of transition metals' compounds (small oxides, carbonyls, Cp compounds and three monofluorides), ωB97M-V is off by a mean of 0.22 eV (2.9%), which passes the limit of 5% that was set beforehand, as do its trends. It had no case like this one, so this counts as unchecked.", "On 36 measured adiabatic electron affinities of transition metals' compounds (mostly oxides and carbonyls, with only two halides), ωB97M-V is off by a mean of 0.20 eV (9.8%), which passes the limit of 12% that was set beforehand, as do its trends. It had no case like this one, so this counts as unchecked.", "On 14 measured vertical detachment energies (two thirds of them of metal halides' closed-shell anions), ωB97M-V is off by a mean of 0.13 eV (2.7%), but that is too few to judge. It gave no value for 1 more. Its mean signed error is -2.0%, and its largest is 0.22 eV. Its differences between related molecules are 17% off, and 5 of the 5 that are clearly not zero have the right sign. The other methods' mean errors are PBE0-D3(BJ) 11.1% on 14, r²SCAN-D4 15.0% on 14, B2GP-PLYP-D3(BJ) 5.4% on 14, CCSD(T) 1.2% on 14.", "On 16 measured thresholds of dissociative ionisation (of halomethanes, three hydrides and three carbonyls), ωB97M-V is off by a mean of 0.25 eV (2.1%), which passes the limit of 3% that was set beforehand, as do its trends. It had no case like this one, so this counts as unchecked.", "Vertical affinities and the other thresholds have no check of their own."], "check_of_the_search": "120 of these molecules, of up to 25 atoms, were drawn at random and calculated again from other starts, with twice the search. Of 63 main-group ones, 59 kept their ionisation energies and adiabatic affinity within 0.05 eV (about 0.5% of an ionisation energy), and in 1 a value changed by over 0.2 eV or only one search found the ion. Of 57 with a transition metal, 54 kept their ionisation energies and adiabatic affinity within 0.05 eV (about 0.5% of an ionisation energy), and in none a value changed by over 0.2 eV or only one search found the ion.", "check_in_a_second_code": "Psi4 1.11 repeated ωB97M-V's single points for 56 small molecules drawn at random, from its own first guess and with no search for the electronic state. Of 99 adiabatic ionisation energies and affinities, 88 agree within 0.02 eV (about 0.2% of an ionisation energy, or 1% of an affinity), and 9 differ by over 0.1 eV. In 8 of those Psi4's total energies are the higher, as they would be if it stopped in a higher state. The median difference is 0.3 meV. ", "doubts": ["Some of these results are doubtful; see the notes after them."], "ionisation": {"vertical_ionisation_energy": {"eV": {"ωB97M-V": 10.53, "PBE0-D3(BJ)": 10.25, "r²SCAN-D4": 9.83, "B2GP-PLYP-D3(BJ)": 10.42, "CCSD(T)": 10.34}, "agreement": "They agree on its sign, and span 0.70 eV (7% of ωB97M-V's).", "of_which_eV": {"spin–orbit": -0.04}}, "adiabatic_ionisation_energy": {"the_ion_is": "rearranged", "eV": {"ωB97M-V": 9.37, "PBE0-D3(BJ)": 9.45, "r²SCAN-D4": 9.92, "B2GP-PLYP-D3(BJ)": 8.9, "CCSD(T)": 9.69}, "agreement": "They agree on its sign, and span 1.02 eV (11% of ωB97M-V's).", "of_which_eV": {"zero-point": 0.0, "spin–orbit": -0.01}}, "the_ion's_relaxation_from_the_neutral's_structure_in_ωB97M-V_eV": -1.19, "the_orbital_that_is_emptied_in_ωB97M-V": {"percent_on": {"O 2p": 73, "Br 4p": 15, "Fe 3d": 12}, "rms_radius_Å": 1.5, "without_that_electron_it_is_a": "quartet"}, "notes": ["FeOBr2⁺ has 1 new O–Br contact at a bonding distance (1.81 Å).", "A spectrum is unlikely to show the adiabatic value, since that form is so unlike the neutral, and a barrier may lie between them.", "In the search's def2-SVP, the lowest form with the neutral's bonds is a sextet 0.9 eV higher, which may not be a minimum."]}, "attachment": {"vertical_electron_affinity": {"eV": {"ωB97M-V": 3.8, "PBE0-D3(BJ)": 3.47, "r²SCAN-D4": 3.25, "B2GP-PLYP-D3(BJ)": 3.72, "CCSD(T)": 3.52}, "agreement": "They agree on its sign, and span 0.55 eV (14% of ωB97M-V's).", "of_which_eV": {"spin–orbit": -0.01}}, "adiabatic_electron_affinity": {"eV": {"ωB97M-V": 4.34, "PBE0-D3(BJ)": 4.05, "r²SCAN-D4": 3.58, "B2GP-PLYP-D3(BJ)": 4.62, "CCSD(T)": 4.17}, "agreement": "They agree on its sign, and span 1.04 eV (24% of ωB97M-V's).", "of_which_eV": {"zero-point": 0.01, "spin–orbit": -0.01}}, "anion's_vertical_detachment_energy": {"eV": {"ωB97M-V": 4.62, "PBE0-D3(BJ)": 4.38, "r²SCAN-D4": 4.08, "B2GP-PLYP-D3(BJ)": 4.61, "CCSD(T)": 4.64}, "agreement": "They agree on its sign, and span 0.56 eV (12% of ωB97M-V's).", "of_which_eV": {"spin–orbit": -0.01}}, "the_ion's_relaxation_from_the_neutral's_structure_in_ωB97M-V_eV": -0.52, "the_extra_electron's_orbital_in_the_relaxed_anion_in_ωB97M-V": {"percent_on": {"O 2p": 86, "Fe 3d": 7, "Br 4p": 6}, "rms_radius_Å": 1.3, "without_that_electron_it_is_a": "quintet"}}, "breaking": {"a_threshold_is": "The least energy that an electron has to bring, for two parts at rest in their lowest forms. An ion can appear later than that, since no barrier or rate of breaking is calculated, and attachment happens only at the molecule's resonances, which aren't calculated either. A negative threshold means that the step gives out energy. To break a bond into neutrals or an ion pair, an electron usually has to excite the molecule first, which can take several eV more than the energy given. Only the breaks that are listed were calculated, and another, such as one within a ligand or the loss of H2 or HX, may need less.", "breaks": [{"parts": [{"species": "FeBr2", "name": "iron dibromide", "spins": {"FeBr2": "quintet", "FeBr2⁺": "sextet", "FeBr2⁻": "quartet"}, "in_ωB97M-V_eV": {"adiabatic ionisation energy": 10.03, "adiabatic electron affinity": 2.27}}, {"species": "O", "name": "oxygen atom", "spins": {"O": "triplet", "O⁺": "quartet", "O⁻": "doublet"}, "in_ωB97M-V_eV": {"adiabatic ionisation energy": 13.79, "adiabatic electron affinity": 1.47}}], "thresholds": [{"bond dissociation energy at 0 K": "FeOBr2 → FeBr2 + O", "eV": {"ωB97M-V": 1.87, "PBE0-D3(BJ)": 2.2, "r²SCAN-D4": 3.35, "B2GP-PLYP-D3(BJ)": 1.41, "CCSD(T)": 2.51}, "agreement": "They agree on its sign, and span 1.94 eV (104% of ωB97M-V's).", "of_which_eV": {"zero-point": -0.07, "spin–orbit": 0.01}}, {"dissociative ionisation": "e⁻ + FeOBr2 → FeBr2⁺ + O + 2 e⁻", "eV": {"ωB97M-V": 11.9, "PBE0-D3(BJ)": 11.87, "r²SCAN-D4": 12.55, "B2GP-PLYP-D3(BJ)": 11.25, "CCSD(T)": 12.24}, "agreement": "They agree on its sign, and span 1.30 eV (11% of ωB97M-V's).", "of_which_eV": {"zero-point": -0.07, "spin–orbit": -0.01}, "dissociation_energy_of_FeOBr2⁺_into_these_in_ωB97M-V_eV": 2.52}, {"dissociative ionisation": "e⁻ + FeOBr2 → FeBr2 + O⁺ + 2 e⁻", "eV": {"ωB97M-V": 15.66, "PBE0-D3(BJ)": 16.03, "r²SCAN-D4": 17.04, "B2GP-PLYP-D3(BJ)": 15.06, "CCSD(T)": 16.01}, "agreement": "They agree on its sign, and span 1.98 eV (13% of ωB97M-V's).", "of_which_eV": {"zero-point": -0.07, "spin–orbit": 0.01}, "dissociation_energy_of_FeOBr2⁺_into_these_in_ωB97M-V_eV": 6.28}, {"dissociative attachment": "e⁻ + FeOBr2 → FeBr2⁻ + O", "eV": {"ωB97M-V": -0.41, "PBE0-D3(BJ)": 0.17, "r²SCAN-D4": 1.16, "B2GP-PLYP-D3(BJ)": -0.71, "CCSD(T)": 0.41}, "agreement": "They disagree on its sign, and span 1.87 eV (456% of ωB97M-V's).", "of_which_eV": {"zero-point": -0.08, "spin–orbit": 0.01}, "dissociation_energy_of_FeOBr2⁻_into_these_in_ωB97M-V_eV": 3.93}, {"dissociative attachment": "e⁻ + FeOBr2 → FeBr2 + O⁻", "eV": {"ωB97M-V": 0.4, "PBE0-D3(BJ)": 0.84, "r²SCAN-D4": 1.86, "B2GP-PLYP-D3(BJ)": 0.03, "CCSD(T)": 1.11}, "agreement": "They leave its sign open, as one is within 0.05 eV of zero, and span 1.83 eV (458% of ωB97M-V's).", "of_which_eV": {"zero-point": -0.07, "spin–orbit": 0.01}, "dissociation_energy_of_FeOBr2⁻_into_these_in_ωB97M-V_eV": 4.73}, {"ion pair": "e⁻ + FeOBr2 → FeBr2⁺ + O⁻ + e⁻", "eV": {"ωB97M-V": 10.43, "PBE0-D3(BJ)": 10.5, "r²SCAN-D4": 11.06, "B2GP-PLYP-D3(BJ)": 9.88, "CCSD(T)": 10.84}, "agreement": "They agree on its sign, and span 1.18 eV (11% of ωB97M-V's).", "of_which_eV": {"zero-point": -0.07, "spin–orbit": -0.01}}]}, {"parts": [{"species": "FeOBr", "name": "bromooxoiron", "spins": {"FeOBr": "sextet", "FeOBr⁺": "quintet", "FeOBr⁻": "quintet"}, "in_ωB97M-V_eV": {"adiabatic ionisation energy": 10.29, "adiabatic electron affinity": 2.8}}, {"species": "Br", "name": "bromine atom", "spins": {"Br": "doublet", "Br⁺": "triplet", "Br⁻": "singlet"}, "in_ωB97M-V_eV": {"adiabatic ionisation energy": 11.71, "adiabatic electron affinity": 3.23}}], "thresholds": [{"bond dissociation energy at 0 K": "FeOBr2 → FeOBr + Br", "eV": {"ωB97M-V": 1.53, "PBE0-D3(BJ)": 1.79, "r²SCAN-D4": 2.39, "B2GP-PLYP-D3(BJ)": 0.77, "CCSD(T)": 1.73}, "agreement": "They agree on its sign, and span 1.62 eV (106% of ωB97M-V's).", "of_which_eV": {"zero-point": -0.04, "spin–orbit": -0.14}}, {"dissociative ionisation": "e⁻ + FeOBr2 → FeOBr⁺ + Br + 2 e⁻", "eV": {"ωB97M-V": 11.82, "PBE0-D3(BJ)": 11.92, "r²SCAN-D4": 12.05, "B2GP-PLYP-D3(BJ)": 11.81, "CCSD(T)": 11.87}, "agreement": "They agree on its sign, and span 0.24 eV (2% of ωB97M-V's).", "of_which_eV": {"zero-point": -0.02, "spin–orbit": -0.16}, "dissociation_energy_of_FeOBr2⁺_into_these_in_ωB97M-V_eV": 2.44}, {"dissociative ionisation": "e⁻ + FeOBr2 → FeOBr + Br⁺ + 2 e⁻", "eV": {"ωB97M-V": 13.24, "PBE0-D3(BJ)": 13.54, "r²SCAN-D4": 14.2, "B2GP-PLYP-D3(BJ)": 12.44, "CCSD(T)": 13.41}, "agreement": "They agree on its sign, and span 1.76 eV (13% of ωB97M-V's).", "of_which_eV": {"zero-point": -0.04, "spin–orbit": -0.19}, "dissociation_energy_of_FeOBr2⁺_into_these_in_ωB97M-V_eV": 3.86}, {"dissociative attachment": "e⁻ + FeOBr2 → FeOBr⁻ + Br", "eV": {"ωB97M-V": -1.27, "PBE0-D3(BJ)": -0.79, "r²SCAN-D4": -0.12, "B2GP-PLYP-D3(BJ)": -1.71, "CCSD(T)": -0.76}, "agreement": "They agree on its sign, and span 1.59 eV (125% of ωB97M-V's).", "of_which_eV": {"zero-point": -0.04, "spin–orbit": -0.14}, "dissociation_energy_of_FeOBr2⁻_into_these_in_ωB97M-V_eV": 3.06}, {"dissociative attachment": "e⁻ + FeOBr2 → FeOBr + Br⁻", "eV": {"ωB97M-V": -1.7, "PBE0-D3(BJ)": -1.47, "r²SCAN-D4": -0.94, "B2GP-PLYP-D3(BJ)": -2.47, "CCSD(T)": -1.53}, "agreement": "They agree on its sign, and span 1.53 eV (90% of ωB97M-V's).", "of_which_eV": {"zero-point": -0.04, "spin–orbit": 0.01}, "dissociation_energy_of_FeOBr2⁻_into_these_in_ωB97M-V_eV": 2.63}, {"ion pair": "e⁻ + FeOBr2 → FeOBr⁺ + Br⁻ + e⁻", "eV": {"ωB97M-V": 8.59, "PBE0-D3(BJ)": 8.66, "r²SCAN-D4": 8.73, "B2GP-PLYP-D3(BJ)": 8.58, "CCSD(T)": 8.61}, "agreement": "They agree on its sign, and span 0.15 eV (2% of ωB97M-V's).", "of_which_eV": {"zero-point": -0.02, "spin–orbit": 0.0}}]}], "notes": ["In ωB97M-V the lowest dissociative ionisation here is e⁻ + FeOBr2 → FeOBr⁺ + Br + 2 e⁻, at 11.82 eV. Another is lower in PBE0-D3(BJ) and B2GP-PLYP-D3(BJ).", "In ωB97M-V the lowest dissociative attachment here is e⁻ + FeOBr2 → FeOBr + Br⁻, at -1.70 eV. It's the lowest in the other methods too."]}, "structures": [{"species": "FeOBr2", "spin": "quintet", "⟨S²⟩_in_ωB97M-V": 6.1, "spins_relaxed": ["singlet", "triplet", "quintet"], "electronic_energies_of_other_low_spins_over_this_one_eV": {"triplet": {"ωB97M-V": 0.16, "PBE0-D3(BJ)": 0.26, "r²SCAN-D4": 0.11, "B2GP-PLYP-D3(BJ)": 0.11}}, "starts_relaxed": {"by the learned potential": 42, "by DFT": 15}, "in_ωB97X-D3(BJ)": {"parts": [{"part": "Fe", "count": 1, "Hirshfeld_charge_e": 0.47, "Hirshfeld_spin": 3.18}, {"part": "O", "count": 1, "distances_Å": {"Fe–O": 1.576}, "Hirshfeld_charge_e": -0.21, "Hirshfeld_spin": 0.51}, {"part": "Br", "count": 2, "distances_Å": {"Fe–Br": 2.252}, "Hirshfeld_charge_e": -0.13, "Hirshfeld_spin": 0.15}], "angles_degrees": {"Br–Fe–Br": [141], "Br–Fe–O": [109]}, "zero_point_energy_eV": 0.12, "harmonic_wavenumbers_cm⁻¹": "87 90 97 255 416 994", "atoms_Å": "Fe 0.000 0.000 0.000; O -0.295 -1.535 0.198; Br -0.842 1.153 1.741; Br 1.122 0.300 -1.928"}}, {"species": "FeOBr2⁺", "spin": "sextet", "⟨S²⟩_in_ωB97M-V": 8.78, "spins_relaxed": ["doublet", "quartet", "sextet"], "starts_relaxed": {"by the learned potential": 28, "by DFT": 18}, "in_ωB97X-D3(BJ)": {"parts": [{"part": "Fe", "count": 1, "Hirshfeld_charge_e": 0.73, "Hirshfeld_spin": 4.0}, {"part": "O", "count": 1, "distances_Å": {"Fe–O": 1.799}, "Hirshfeld_charge_e": -0.19, "Hirshfeld_spin": 0.35}, {"part": "Br", "count": 1, "distances_Å": {"Fe–Br": 2.502}, "Hirshfeld_charge_e": 0.38, "Hirshfeld_spin": 0.23}, {"part": "Br", "count": 1, "distances_Å": {"Fe–Br": 2.192}, "Hirshfeld_charge_e": 0.08, "Hirshfeld_spin": 0.42}], "angles_degrees": {"Br–Fe–Br": [138], "Br–Fe–O": [46, 147]}, "zero_point_energy_eV": 0.122, "harmonic_wavenumbers_cm⁻¹": "30 74 161 372 635 695", "atoms_Å": "Fe 0.000 0.000 0.000; O -0.335 -0.919 1.510; Br -1.791 0.126 1.743; Br 0.153 -0.035 -2.186"}}, {"species": "FeOBr2⁻", "spin": "sextet", "⟨S²⟩_in_ωB97M-V": 8.77, "spins_relaxed": ["doublet", "quartet", "sextet"], "electronic_energies_of_other_low_spins_over_this_one_eV": {"quartet": {"ωB97M-V": 0.24, "PBE0-D3(BJ)": 0.39, "r²SCAN-D4": 0.51, "B2GP-PLYP-D3(BJ)": 0.31, "note": "This is a mixture of spins (⟨S²⟩ is 4.48 in ωB97M-V), so the pure quartet's gap may differ much."}}, "starts_relaxed": {"by the learned potential": 44, "by DFT": 17}, "in_ωB97X-D3(BJ)": {"parts": [{"part": "Fe", "count": 1, "Hirshfeld_charge_e": 0.32, "Hirshfeld_spin": 3.92}, {"part": "O", "count": 1, "distances_Å": {"Fe–O": 1.668}, "Hirshfeld_charge_e": -0.49, "Hirshfeld_spin": 0.8}, {"part": "Br", "count": 2, "distances_Å": {"Fe–Br": 2.41}, "Hirshfeld_charge_e": -0.42, "Hirshfeld_spin": 0.14}], "angles_degrees": {"Br–Fe–Br": [115], "Br–Fe–O": [123]}, "zero_point_energy_eV": 0.107, "harmonic_wavenumbers_cm⁻¹": "70 126 141 226 280 875", "atoms_Å": "Fe 0.000 0.000 0.000; O -0.194 -1.650 0.147; Br -0.787 1.554 1.666; Br 1.081 1.016 -1.900"}}], "notes_on_the_results": {"doubts": ["ωB97M-V is 0.82 eV from CCSD(T) for e⁻ + FeOBr2 → FeBr2⁻ + O (and over 0.35 eV for 5 more thresholds), so the main value is unsure.", "CCSD(T) is unsure, since its triples move it by 1.06 eV for e⁻ + FeOBr2 → FeBr2 + O⁺ + 2 e⁻ (and over 0.6 eV for 3 more thresholds).", "The double hybrid lies 0.80 eV outside the other functionals' range for e⁻ + FeOBr2 → FeOBr + Br⁺ + 2 e⁻ (and over 0.6 eV for 3 more thresholds). Either side may be wrong, as where one determinant describes a species badly.", "In the reference determinant of B2GP-PLYP-D3(BJ), FeOBr2 is a mixture of spins (⟨S²⟩ is 6.63, against 6.00 for a pure quintet), which makes B2GP-PLYP-D3(BJ) less sure.", "In the reference determinant of B2GP-PLYP-D3(BJ), FeBr2⁻ is a mixture of spins (⟨S²⟩ is 4.11, against 3.75 for a pure quartet), which makes B2GP-PLYP-D3(BJ) less sure.", "In the reference determinant of CCSD(T), FeOBr⁺ is a mixture of spins (⟨S²⟩ is 6.54, against 6.00 for a pure quintet), which makes CCSD(T) and B2GP-PLYP-D3(BJ) less sure.", "In ωB97M-V, FeOBr2⁺ at the neutral's structure is a mixture of spins (⟨S²⟩ is 4.38, against 3.75 for a pure quartet), and no energy is corrected for that.", "In the reference determinant of CCSD(T), FeOBr2⁻ at the neutral's structure is a mixture of spins (⟨S²⟩ is 4.11, against 3.75 for a pure quartet), which makes CCSD(T) and B2GP-PLYP-D3(BJ) less sure.", "In ωB97M-V, FeOBr2 at the anion's structure is a mixture of spins (⟨S²⟩ is 6.65, against 6.00 for a pure quintet), and no energy is corrected for that."]}, "run_times": ["search over shapes, conformers and spins, with the learned potential OrbMol-v2, 2 runs (3 to 4 atoms): 11 to 17 s each on 4 vCPUs (AMD EPYC).", "ωB97X-D3(BJ) relaxations of a neutral species, with its vibrations, and its single points in four functionals and with spin–orbit coupling, and its ions at that structure, its Hartree–Fock orbitals and its dipole in small fields, in PySCF, 5 runs (1 to 4 atoms): 18 to 3,217 s each on 4 vCPUs (AMD EPYC).", "CCSD(T) in a quadruple-zeta basis, in PySCF, 6 runs (4 atoms): 629 to 887 s each on 16 vCPUs (AMD EPYC, Intel Xeon).", "search over the ions' shapes, conformers and spins, with the learned potential OrbMol-v2, 3 runs (3 to 4 atoms): 19 to 35 s each on 4 vCPUs (AMD EPYC).", "ωB97X-D3(BJ) relaxations of a cation, with its vibrations, and its single points in four functionals and with spin–orbit coupling, in PySCF, 5 runs (1 to 4 atoms): 7 to 1,677 s each on 4 vCPUs (AMD EPYC).", "ωB97X-D3(BJ) relaxations of an anion, with its vibrations, and its single points in four functionals and with spin–orbit coupling, in PySCF, 5 runs (1 to 4 atoms): 10 to 2,203 s each on 4 vCPUs (AMD EPYC).", "CCSD(T) in a quadruple-zeta basis, in PySCF, 12 runs (3 atoms): 192 to 679 s each on 8 vCPUs (AMD EPYC, Intel Xeon).", "CCSD(T) in a quadruple-zeta basis, in PySCF, 6 runs (1 atoms): 5 to 16 s each on 4 vCPUs (AMD EPYC)."]}